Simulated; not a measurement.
{"formula": "YRhO3", "space_group": "Cmcm", "property": "effective masses", "method": {"name": "r²SCAN without spin–orbit coupling or phonons, as the bare bands' conductivity masses, averaged over each edge's carriers at 300 K", "program": "The DFT code and BoltzTraP2 26.3.1", "known_error": "We have no test on the edges of a gap that may lie between d levels, whose masses depend strongly on the functional."}, "notes": ["A carrier's mass is the harmonic mean over directions.", "The distance to the next band is the least at one k-point, among the states within 0.1 eV of the edge.", "Coordinates of k are in the reciprocal axes of the conventional cell.", "The remaining notes are on the crystal's structure and ground state.", "In our tests on compounds of Rh, Ir, Pd, Pt or Au with oxygen or a halogen, the gap in r²SCAN was typically 30 to 50% narrower than HSE06's, which may itself be too wide."], "caution": "Some of these results are doubtful; see the notes after them.", "values": {"electron_mass_mₑ": 1.6, "electron_masses_by_direction_mₑ": {"along a": 1.0, "along b": 1.2, "along c": 8.6}, "electron_density_of_states_mass_mₑ": 4.7, "effective_density_of_conduction_states_at_300_K_per_cm3": 2.5e+20, "conduction_bottom_at": "near k = (0.35, 1, 0.32)", "distance_to_the_next_conduction_band_eV": 0.0, "hole_mass_mₑ": 2.6, "hole_masses_by_direction_mₑ": {"along c": 1.4, "along a": 3.0, "along b": 11}, "hole_density_of_states_mass_mₑ": 4.5, "effective_density_of_valence_states_at_300_K_per_cm3": 2.4e+20, "valence_top_at": "near k = (0.44, 1, 0)", "distance_to_the_next_valence_band_eV": 0.41}, "structure": {"cell": {"a": 3.191, "b": 9.586, "c": 7.288}, "sites": [["Y", "4c", 0, 0.247, 0.25], ["Rh", "4a", 0, 0, 0], ["O", "4c", 0, 0.909, 0.25], ["O", "8f", 0, 0.3648, 0.5507]], "relaxed_in": "r²SCAN", "starting_structure": "a calculated one from the Alexandria database"}, "ground_state": {"method": "r²SCAN", "program": "dft", "energy_above_hull_meV_per_atom": 30, "magnetic_order": "none"}, "notes_on_the_results": {"notes": ["The gap of these bands, 1.36 eV, is well under HSE06's with spin–orbit coupling, 3.04, but HSE06 can overstate the gaps of such compounds, so either may be the nearer.", "The remaining notes are on the crystal's structure and ground state.", "The crystal lies 30 meV per atom above another structure of this formula, one from the Materials Project in space group Pnma."]}, "run_times": {"this_property": ["r²SCAN single point with band energies, 2 runs (10 atoms, 96 k-points): 6 s (bands at 1 k-point) and 9 s (bands at 88 k-points) on 4 vCPUs (AMD EPYC).", "r²SCAN single point with band energies, 4 runs (10 atoms, 96 k-points): from 8 s (bands at 244 k-points) to 10 s (bands at 320 k-points) on 16 vCPUs (AMD EPYC), summing to 36 s.", "BoltzTraP2, band interpolation and Boltzmann transport (10 atoms, 5 bands, 571 irreducible k-points): 6 s on 4 vCPUs (AMD EPYC).", "Together these used 11 vCPU-minutes."]}}